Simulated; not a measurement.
{"formula": "Ba3Lu4O9", "space_group": "R32", "property": "lattice thermal conductivity", "of": {"temperature_K": 600}, "method": {"name": "the phonons' Boltzmann equation with three-phonon, four-phonon and isotope scattering, and wave-like tunnelling between branches, on forces from r²SCAN", "program": "The DFT code, phono3py 4.13 and FourPhonon 1.3, with our own scripts for the force constants", "known_error": "In our tests near 300 K, some in PBEsol, crystals that were too anharmonic for this method or had imaginary modes came out at 0.3 to 4 times the measured value."}, "notes": ["The crystal is taken as perfectly ordered, and any mixing of its elements on one kind of site, as in a solid solution, would usually lower the conductivity, and greatly if their masses differ widely.", "An element's sites are numbered in the order in which the structure lists them.", "Wavevectors q are in the reciprocal axes of the conventional cell.", "The remaining notes are on the crystal's structure and ground state.", "The gap in r²SCAN is typically 20 to 30% too narrow, by our tests."], "caution": "Some of these results are doubtful; see the notes after them.", "values": {"conductivity_W_per_m_K": null}, "structure": {"cell": {"a": 5.999, "c": 24.889}, "sites": [["Ba", "3a", 0, 0, 0], ["Ba", "6c", 0, 0, 0.4183], ["Lu", "6c", 0, 0, 0.157], ["Lu", "6c", 0, 0, 0.2819], ["O", "9d", 0.5498, 0, 0], ["O", "18f", 0.0121, 0.4611, 0.4436]], "relaxed_in": "r²SCAN", "starting_structure": "a calculated one from the Open Quantum Materials Database"}, "ground_state": {"method": "r²SCAN", "program": "dft", "energy_above_hull_meV_per_atom": 8, "magnetic_order": "none"}, "notes_on_the_results": {"notes": ["The conductivity isn't settled, since at 600 K the calculated widths of its phonons are on average 19.8% of their frequencies, counting none as over 100%, and we trust this perturbation theory only up to 8%. The fitted force constants give no imaginary phonon.", "The solution itself came to 0.96 W/(m K), as a mean over directions. That and the figures below may be far off, and count as no values. In our tests, crystals that were too anharmonic mostly came out at 0.4 to 0.9 times their measured conductivities, but CuI at 4 times. The force constants were fitted to the forces in 86 randomly displaced supercells, with Born charges found by perturbation theory with r²SCAN.", "By direction, the solution came to 0.92 W/(m K) in the plane of a and b, and 1.03 along c.", "The heat capacity is 2.45 MJ/(m³ K). In displacements as large as classical thermal motion's, the cubic forces are 21% of the harmonic ones. The strongest bonds set that figure, which says little of a loosely held atom. Over all the modes, most of which carry little heat, the phonons' widths are on average 19.8% of their frequencies. Four-phonon collisions make 29% of the scattering of those that carry the heat.", "Half of the heat is carried by phonons below 63 cm⁻¹, and nine tenths below 356, in a spectrum that reaches 689. Half is carried by free paths of over 0.70 nm, in modes that hold 2.7% of the heat capacity. Half is carried by phonons that are faster than 2.0 km/s, and half by those that live longer than 0.56 ps. These medians follow whichever modes still carry the heat, so more scattering can raise them.", "By frequency, in steps of 100 cm⁻¹ from zero, the shares of the heat are 60, 13, 13, 6, 1 and 5%, with 1% above 600. By branch, counted from the lowest at each wavevector, the first 6 carry 9, 22, 6, 14, 2 and 2%, and the other 42 together 45%.", "These are the 8 modes with the largest shares of the heat on this mesh of 441 wavevectors, each with its number of equivalent wavevectors, its frequency, speed and lifetime, and their joint share: branch 4 at q = (1/7, 0, 0), ×6, 46 cm⁻¹, 4.7 km/s, 1.9 ps, 7.1%; branch 2 at q = (1/7, 0, 0), ×6, 24 cm⁻¹, 2.4 km/s, 5.7 ps, 5.6%; branch 2 at q = (0, 0, 1/3), ×2, 11 cm⁻¹, 2.4 km/s, 32 ps, 4.3%; branch 1 at q = (0, 0, 1/3), ×2, 11 cm⁻¹, 2.3 km/s, 27 ps, 3.5%; branch 2 at q = (0, 1/7, 1/3), ×6, 25 cm⁻¹, 2.2 km/s, 4.7 ps, 3.3%; branch 2 at q = (1/7, 0, 1/3), ×6, 28 cm⁻¹, 2.3 km/s, 3.7 ps, 2.8%; branch 4 at q = (0, 1/7, 1/3), ×6, 49 cm⁻¹, 4.2 km/s, 1.1 ps, 2.8%; branch 3 at q = (0, 0, 1/3), ×2, 24 cm⁻¹, 5.1 km/s, 2.6 ps, 1.6%. The modes nearest Γ also stand for the longer waves that the mesh misses, so their shares, and those of the lowest frequencies, depend on the mesh. The four-phonon rates are sampled at random, so the lifetime and share of a mode that is scattered mostly that way can be far off.", "It would be 15% higher without four-phonon scattering, the same with one isotope of each element, and the same by relaxation times, which treat every collision as resisting the flow. Tunnelling between modes gives 71% of it, or 0.69 W/(m K), which is left out of the shares of the heat above. Our own correction for the longest sound waves, which phono3py's mesh samples poorly, gives 3% of the conductivity. In grains of 100 nm, whose walls scatter every phonon, it is 0.94 W/(m K), or 98% as much. Of the heat in those grains, tunnelling aside, half is carried below 73 cm⁻¹ and nine tenths below 370, and the lowest three branches carry 34%. With the bulk crystal's tunnelling, the conductivity within such a grain is 0.91 W/(m K) along a, 0.91 along b and 1.00 along c. Tunnelling isn't calculated again for the mean values without four-phonon scattering, with one isotope of each element and in grains, but is held at 0.69 W/(m K).", "By the fitted force constants, the lowest optical mode at Γ is 25 cm⁻¹, moving the atoms mostly along c, with 76% of its kinetic energy on Ba (75% on Ba1) and 17% on O (17% on O2); and the lowest mode of the waves that double the cell, at q = (0, 1/2, 1), is 15 cm⁻¹, moving the atoms mostly along c, with 93% of its kinetic energy on Ba (85% on Ba1). Under 40 cm⁻¹ the fit can be off by tens of cm⁻¹, and can hide a weak instability.", "At 600 K its phonons are strongly damped. Heat then also shifts their frequencies, which is left out, and can change the value by a third or more.", "A separate calculation of its harmonic spectrum, by frozen waves, found no imaginary mode at its own wavevectors.", "The remaining notes are on the crystal's structure and ground state.", "The crystal lies 8 meV per atom above another structure of this formula, one from the Materials Project in space group R3."]}, "run_times": {"this_property": ["Drawing of randomly displaced supercells: 2 s on 4 vCPUs (AMD EPYC).", "r²SCAN single point, 70 runs: from 8 s (64 atoms, 4 k-points) to 32 s (80 atoms, 2×2×2 k-mesh) on 16 vCPUs (AMD EPYC), summing to 17 min.", "r²SCAN single point, 20 runs: from 17 s (48 atoms, 4 k-points) to 29 s (80 atoms, 2 k-points) on 4 vCPUs (AMD EPYC), summing to 7.8 min.", "r²SCAN DFPT permittivity and Born charges with their ground state (16 atoms, 49 k-points, further k-points of its own for the field's response): 19 s on 16 vCPUs (AMD EPYC).", "phono3py and FourPhonon, phonon Boltzmann transport with three-phonon scattering and randomly sampled four-phonon processes, after a fit of force constants to given forces (16 atoms, 441 three-phonon q-points): 3.0 min on 16 vCPUs (Intel Xeon).", "Together these used 5.9 vCPU-hours."]}}